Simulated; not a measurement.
{"material": "amorphous SiO₂/largely crystalline HfO₂ with an oxide layer of 50% La and 50% Na", "family": "dipole layers between amorphous silica and largely crystalline hafnia", "design": {"dopant": "Na", "codopant": "La", "share": 50}, "added_cations_1e14_per_cm2": {"La": 3.63, "Na": 3.63}, "method": "Learned potentials made this structure. NEP89 quenched the two films, and PET-MAD relaxed them, and then, with every mass set to 25 u, melted the middle of the stack at 5000 K, held it at 3200 K for 4.5 ps, cooled it to 1400 K in 9 ps and then to 100 K, and relaxed it. r²SCAN at 500 eV (PAW, Γ point, dipole correction) then relaxed it for up to 12 steps, towards 0.12 eV/Å. Atoms tagged 0 stayed where the potentials put them, and those tagged 2 moved as one body. The undoped stacks' and crystalline oxides' values were calculated beforehand in the DFT code, with the same PAW files. A threshold shift is the vacuum step of a blank, which is the same stack with a layer of HfO₂, less this stack's.", "check_against_measurements": "This method missed its check: for six elements, differences between mean shifts were 0.32 V off, where 0.25 was allowed and predicting no change gives 0.44. That supports a large change's direction, and not its size. The other quantities are unchecked. No measured shift was compared for Na.", "limits": "There is no silicon channel, gate metal or fixed charge, and the layer was put at the interface by hand. The potentials have no explicit long-range electrostatics. PET-MAD's energies favour large dipoles more than r²SCAN's do, so it probably exaggerates differences between layers. The slab's free faces can set its gap. The melt's height is fixed by an assumed volume for each oxide, which the added thickness mostly repeats.", "note": "This is one small glass. Its step scatters from glass to glass by 0.6 to 1.2 V, depending on the layer, so only the mean of many is a prediction. A state's shares are as the DFT code divides it among the atoms, and another division would give other shares.", "zero_of_the_shifts": "The blank only adds HfO₂ to HfO₂, which should shift nothing, yet its vacuum step lies 0.26 ± 0.05 V from that of the stack with no layer, for an unknown cause. So the zero of these shifts is unsure by about that much, and those from the blank were mostly more negative than the measured ones.", "threshold_shift_of_all_cells_V": {"mean": -1.167, "standard_error": 0.083, "cells": 125, "mean_from_the_stack_with_no_layer": -0.897}, "r2SCAN": {"vacuum_step_hafnia_less_silica_eV": -0.64, "slab_gap_eV": 3.779, "highest_filled_state_shares": {"O": 0.94, "Si": 0.0, "Hf": 0.04, "La": 0.02, "Na": 0.01}, "lowest_empty_state_shares": {"O": 0.4, "Si": 0.0, "Hf": 0.6, "La": 0.0, "Na": 0.0}, "threshold_shift_V": -1.304, "largest_force_left_eV_per_angstrom": 0.555, "dopants": {"La": {"effective_coordination_number": 5.54, "oxygen_bond_angstrom": 2.44, "share_of_its_oxygens_on_Si": 0.35, "share_of_its_oxygens_on_Hf": 0.65}, "Na": {"effective_coordination_number": 4.36, "oxygen_bond_angstrom": 2.412, "share_of_its_oxygens_on_Si": 0.57, "share_of_its_oxygens_on_Hf": 0.43}}, "Si_O_Si_bridges": 45, "oxygens_on_one_Si": 6, "O_O_bonds": 0}, "structure_from_the_learned_potentials": {"cell_angstrom": [10.5, 10.5, 29.0], "elements": "O O O O O Si Si O Si Si Si Si O O O O O O Si O O O Si O Si Si O Si Si O O O O O O Si O O O O Si O O O O Si Si Si O O O Si Si Si O O O O O O O Si O O O Si O O Si Si O O Hf Hf O Hf Hf O Hf O O O O O Hf O O O O Hf O O Hf Hf Hf Hf Hf O Hf O O Hf Hf O O O O O O O O Hf O O Hf O Hf O O O O O Hf O O Hf O O O O O Hf O O O O Hf O Hf O O O Hf O O La O La Na La La O O Na Na O O O Na O", "tags": "1110001010101101001111000100110001011100111010110101001111011100011100002121211222111211111221211111222121112222222222212111111221222111211212221111111111111111", "positions_angstrom": [[7.465, 0.71, 9.956], [1.115, 7.971, 9.636], [1.462, 5.237, 13.901], [3.056, 2.138, 5.397], [9.836, 2.84, 7.69], [6.588, 8.017, 8.646], [9.128, 6.251, 12.17], [6.633, 6.939, 7.442], [2.701, 8.249, 9.414], [5.746, 5.693, 6.954], [5.649, 3.543, 11.41], [9.728, 3.36, 6.135], [9.35, 9.594, 10.649], [4.376, 3.547, 12.42], [7.892, 8.933, 8.492], [2.962, 1.452, 11.699], [4.562, 0.267, 6.564], [6.863, 2.815, 7.63], [6.329, 6.599, 11.49], [4.712, 1.347, 13.793], [9.094, 4.761, 12.667], [6.363, 7.396, 10.106], [1.737, 2.535, 6.231], [1.404, 1.349, 7.307], [3.181, 6.99, 6.81], [0.458, 6.522, 9.995], [0.522, 5.616, 8.639], [4.098, 9.515, 7.431], [9.703, 10.22, 12.153], [2.525, 7.451, 13.099], [2.936, 9.624, 8.582], [5.341, 8.984, 8.32], [10.031, 4.957, 6.26], [0.75, 0.248, 12.077], [1.696, 6.51, 6.409], [1.356, 1.524, 11.27], [3.491, 8.346, 10.816], [3.943, 1.254, 17.669], [3.284, 7.019, 8.444], [5.412, 4.876, 8.316], [5.506, 10.422, 13.605], [0.852, 1.46, 9.701], [6.208, 5.025, 11.212], [1.871, 3.975, 6.999], [0.934, 2.999, 11.66], [6.883, 3.196, 6.035], [1.324, 6.348, 12.797], [3.517, 2.232, 13.058], [3.531, 8.483, 6.308], [2.532, 2.729, 14.179], [0.426, 2.668, 5.275], [3.823, 8.079, 12.37], [5.512, 3.273, 8.43], [0.095, 1.511, 8.262], [9.448, 6.465, 10.54], [6.436, 0.006, 12.266], [1.47, 5.906, 11.162], [9.305, 9.406, 13.429], [6.562, 4.777, 5.906], [6.814, 2.576, 11.907], [8.873, 1.162, 12.135], [8.564, 10.146, 9.332], [9.449, 0.382, 8.164], [4.343, 6.039, 6.23], [8.344, 2.953, 5.427], [7.371, 1.112, 11.544], [5.215, 2.932, 9.966], [5.05, 6.979, 12.437], [0.892, 5.282, 7.1], [4.426, 1.811, 6.188], [4.299, 2.592, 7.611], [5.72, 2.302, 5.34], [7.337, 1.79, 23.295], [0.384, 2.275, 19.806], [2.084, 0.646, 23.714], [0.275, 8.754, 19.445], [3.836, 1.797, 23.295], [5.602, 9.617, 20.018], [8.49, 5.451, 16.616], [2.081, 5.9, 23.722], [0.334, 3.05, 21.716], [9.084, 8.34, 23.664], [7.426, 5.708, 18.484], [9.314, 1.351, 15.117], [4.197, 2.649, 19.404], [5.589, 0.646, 23.718], [1.826, 4.32, 20.097], [3.275, 9.051, 17.716], [0.147, 3.428, 18.246], [7.471, 3.504, 19.476], [9.183, 4.403, 20.156], [0.331, 5.575, 21.908], [3.832, 7.05, 23.292], [2.079, 0.305, 17.985], [9.084, 9.708, 22.186], [5.27, 5.548, 17.585], [7.483, 7.488, 19.559], [5.59, 4.188, 20.048], [9.495, 2.191, 16.866], [1.628, 7.078, 19.088], [9.082, 5.898, 23.725], [0.333, 1.793, 23.295], [5.585, 9.711, 22.19], [8.725, 1.82, 19.642], [5.584, 5.902, 23.722], [0.304, 0.398, 19.096], [10.446, 5.884, 17.361], [2.363, 1.76, 19.537], [7.336, 0.325, 21.897], [5.583, 3.088, 23.67], [9.085, 3.085, 23.678], [2.083, 9.714, 22.186], [2.081, 8.341, 23.658], [0.333, 8.301, 21.705], [7.334, 7.047, 23.294], [0.333, 0.328, 21.9], [9.084, 4.457, 22.203], [7.343, 3.048, 21.716], [5.58, 8.342, 23.664], [9.496, 3.927, 15.754], [3.835, 8.302, 21.706], [10.376, 7.087, 12.832], [0.32, 5.442, 19.272], [5.252, 7.006, 19.096], [7.908, 0.696, 17.31], [7.478, 0.172, 19.219], [4.429, 3.734, 17.722], [7.339, 8.297, 21.708], [3.833, 5.574, 21.909], [6.318, 10.181, 14.962], [3.837, 0.328, 21.902], [5.584, 4.462, 22.2], [2.086, 3.088, 23.67], [8.534, 7.159, 15.681], [0.484, 9.029, 17.433], [7.675, 3.295, 17.486], [0.332, 7.049, 23.292], [3.773, 6.172, 16.485], [3.966, 8.501, 19.492], [9.083, 0.641, 23.716], [9.47, 7.081, 19.638], [7.336, 5.574, 21.908], [2.081, 4.461, 22.199], [3.836, 3.05, 21.713], [6.448, 5.337, 16.012], [10.382, 3.152, 13.713], [7.638, 6.943, 12.377], [1.762, 7.258, 16.675], [2.288, 3.203, 16.515], [5.863, 1.749, 16.557], [8.766, 9.502, 15.677], [6.066, 1.769, 19.199], [0.997, 1.395, 16.749], [3.68, 5.025, 14.332], [6.593, 7.081, 14.553], [8.9, 9.526, 20.14], [2.175, 9.494, 20.059], [4.357, 9.313, 13.241], [2.194, 3.992, 10.021], [7.444, 8.808, 18.179]]}, "structure_after_r2SCAN": {"cell_angstrom": [10.5, 10.5, 29.0], "elements": "O O O O O Si Si O Si Si Si Si O O O O O O Si O O O Si O Si Si O Si Si O O O O O O Si O O O O Si O O O O Si Si Si O O O Si Si Si O O O O O O O Si O O O Si O O Si Si O O Hf Hf O Hf Hf O Hf O O O O O Hf O O O O Hf O O Hf Hf Hf Hf Hf O Hf O O Hf Hf O O O O O O O O Hf O O Hf O Hf O O O O O Hf O O Hf O O O O O Hf O O O O Hf O Hf O O O Hf O O La O La Na La La O O Na Na O O O Na O", "tags": "1110001010101101001111000100110001011100111010110101001111011100011100002121211222111211111221211111222121112222222222212111111221222111211212221111111111111111", "positions_angstrom": [[7.459, 0.711, 9.923], [1.059, 7.964, 9.566], [1.264, 5.154, 13.942], [3.056, 2.138, 5.397], [9.836, 2.84, 7.69], [6.588, 8.017, 8.646], [9.039, 6.322, 12.101], [6.633, 6.939, 7.442], [2.638, 8.237, 9.357], [5.746, 5.693, 6.954], [5.715, 3.606, 11.387], [9.728, 3.36, 6.135], [9.354, 9.582, 10.638], [4.364, 3.677, 12.29], [7.892, 8.933, 8.492], [2.886, 1.658, 11.651], [4.562, 0.267, 6.564], [6.863, 2.815, 7.63], [6.303, 6.679, 11.522], [4.755, 1.41, 13.516], [8.951, 4.802, 12.467], [6.299, 7.406, 10.091], [1.737, 2.535, 6.231], [1.404, 1.349, 7.307], [3.181, 6.99, 6.81], [0.422, 6.519, 9.971], [0.522, 5.616, 8.639], [4.098, 9.515, 7.431], [9.725, 10.207, 12.13], [2.469, 7.307, 13.11], [2.936, 9.624, 8.582], [5.341, 8.984, 8.32], [10.031, 4.957, 6.26], [0.758, 0.264, 12.037], [1.696, 6.51, 6.409], [1.268, 1.609, 11.288], [3.369, 8.238, 10.765], [3.192, 1.464, 17.363], [3.284, 7.019, 8.444], [5.412, 4.876, 8.316], [5.293, 10.383, 13.374], [0.796, 1.542, 9.72], [6.26, 5.088, 11.228], [1.871, 3.975, 6.999], [0.803, 3.03, 11.792], [6.883, 3.196, 6.035], [1.212, 6.25, 12.815], [3.549, 2.385, 12.986], [3.531, 8.483, 6.308], [2.876, 2.878, 14.333], [0.426, 2.668, 5.275], [3.684, 8.018, 12.304], [5.512, 3.273, 8.43], [0.095, 1.511, 8.262], [9.416, 6.559, 10.491], [6.41, -0.062, 12.185], [1.388, 5.889, 11.177], [9.413, 9.448, 13.462], [6.562, 4.777, 5.906], [6.811, 2.565, 11.912], [8.853, 1.127, 12.078], [8.566, 10.142, 9.326], [9.449, 0.382, 8.164], [4.343, 6.039, 6.23], [8.344, 2.953, 5.427], [7.338, 1.089, 11.509], [5.277, 2.942, 9.968], [4.993, 7.056, 12.417], [0.892, 5.282, 7.1], [4.426, 1.811, 6.188], [4.299, 2.592, 7.611], [5.72, 2.302, 5.34], [6.46, 2.193, 22.772], [-0.495, 2.661, 19.31], [1.207, 1.05, 23.192], [-0.579, 9.135, 18.926], [2.96, 2.2, 22.772], [4.686, 10.038, 19.511], [7.568, 5.657, 16.157], [1.204, 6.303, 23.2], [-0.543, 3.453, 21.193], [8.207, 8.743, 23.141], [6.574, 6.009, 18.083], [8.466, 1.496, 14.858], [3.296, 2.931, 18.976], [4.712, 1.049, 23.195], [0.95, 4.699, 19.579], [2.408, 9.417, 17.172], [-0.708, 3.749, 17.724], [6.608, 3.85, 19.034], [8.348, 4.759, 19.64], [-0.545, 5.978, 21.385], [2.955, 7.453, 22.77], [1.211, 0.734, 17.367], [8.208, 10.111, 21.663], [4.433, 5.774, 17.456], [6.63, 7.815, 19.125], [4.679, 4.624, 19.489], [8.548, 2.43, 16.56], [0.77, 7.457, 18.592], [8.205, 6.301, 23.202], [-0.544, 2.196, 22.773], [4.709, 10.114, 21.667], [7.861, 2.184, 19.154], [4.707, 6.305, 23.199], [-0.642, 0.875, 18.325], [9.601, 6.192, 16.816], [1.446, 2.107, 19.012], [6.46, 0.728, 21.374], [4.707, 3.492, 23.147], [8.208, 3.488, 23.155], [1.206, 10.117, 21.663], [1.204, 8.744, 23.135], [-0.544, 8.704, 21.182], [6.458, 7.45, 22.772], [-0.544, 0.731, 21.377], [8.207, 4.86, 21.68], [6.467, 3.451, 21.194], [4.703, 8.746, 23.141], [8.574, 4.103, 15.321], [2.958, 8.705, 21.183], [10.304, 7.06, 12.862], [-0.543, 5.833, 18.738], [4.46, 7.407, 18.799], [6.923, 1.029, 16.907], [6.546, 0.524, 18.774], [3.446, 4.01, 17.289], [6.462, 8.7, 21.185], [2.956, 5.978, 21.386], [5.802, 9.972, 14.807], [2.961, 0.731, 21.379], [4.707, 4.866, 21.677], [1.209, 3.491, 23.147], [7.513, 7.375, 15.322], [-0.342, 9.356, 16.918], [6.784, 3.603, 17.054], [-0.545, 7.452, 22.769], [3.054, 6.674, 16.364], [3.076, 8.881, 18.955], [8.206, 1.045, 23.193], [8.635, 7.458, 19.123], [6.459, 5.977, 21.386], [1.204, 4.864, 21.676], [2.959, 3.453, 21.19], [5.46, 5.527, 15.75], [9.875, 3.084, 13.651], [7.629, 7.105, 12.308], [0.985, 7.59, 16.156], [1.41, 3.903, 16.134], [4.879, 2.153, 16.091], [8.095, 9.631, 15.444], [5.214, 2.165, 18.843], [0.344, 1.878, 16.03], [3.538, 5.17, 14.435], [5.176, 7.859, 15.332], [8.08, 9.941, 19.625], [1.271, 9.914, 19.527], [4.031, 9.426, 12.982], [2.471, 4.013, 10.553], [6.564, 9.108, 17.74]]}, "run_times": ["melt and quench of 2 cells with the learned potential PET-MAD, 64 runs (160 atoms): 2,275 to 6,032 s each on 4 vCPUs (AMD EPYC, Intel Xeon).", "r²SCAN relaxation, 125 runs (160 atoms): 146 to 963 s each on 16 vCPUs (AMD EPYC, Intel Xeon).", "HSE06 single point, 4 runs (160 atoms): 442 to 851 s each on 16 vCPUs (AMD EPYC, Intel Xeon)."]}